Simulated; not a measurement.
{"formula": "Ba3AlF9", "space_group": "Pnma", "property": "point defect", "of": {"defect": "Y on Ba's site", "site": ["Ba", "4c", 0.1699, 0.25, 0.5429]}, "method": {"name": "HSE06 supercell at one k-point, with the atoms held where r²SCAN left them after a search in PBEsol, and corrected for its size", "program": "VASP 6.6.1, with our DFT code for the band gap and the permittivities, and pydefect 0.10.1 for the correction"}, "notes": ["The remaining notes are on the crystal's structure and ground state.", "The gap of a halide in r²SCAN is typically 25 to 35% too narrow, by our tests."], "caution": "Some of these results are doubtful; see the notes after them.", "values": {"host_band_gap_eV": 8.95, "stable_charges": [1, -1, -2, -3], "transition_levels": [{"charges": "+1/-1", "above_valence_band_eV": 8.05, "below_conduction_band_eV": 0.9}, {"charges": "-1/-2", "above_valence_band_eV": 8.5, "below_conduction_band_eV": 0.45}, {"charges": "-2/-3", "above_valence_band_eV": 8.73, "below_conduction_band_eV": 0.22}]}, "structure": {"cell": {"a": 10.072, "b": 5.543, "c": 14.835}, "sites": [["Ba", "4c", 0.053, 0.25, 0.1015], ["Ba", "4c", 0.1699, 0.25, 0.5429], ["Ba", "4c", 0.2653, 0.25, 0.8202], ["Al", "4c", 0.4788, 0.25, 0.1682], ["F", "4c", 0.1381, 0.25, 0.275], ["F", "4c", 0.3281, 0.25, 0.1011], ["F", "4c", 0.3601, 0.25, 0.6523], ["F", "8d", 0.0458, 0.0179, 0.4071], ["F", "8d", 0.0812, 0.5192, 0.7413], ["F", "8d", 0.1491, 0.0032, 0.9567]], "relaxed_in": "r²SCAN", "starting_structure": "a measured one from the Crystallography Open Database"}, "ground_state": {"method": "r²SCAN", "program": "our DFT code", "energy_above_hull_meV_per_atom": 8, "magnetic_order": "none"}, "notes_on_the_results": {"notes": ["Charges from +1 to −3 were calculated, in a supercell of 104 atoms whose images lie 11.1 Å apart. There, at one mean-value k-point, away from Γ, VASP relaxed 26 defect structures with PBEsol, and then, with r²SCAN, the best at each charge that the defect held. A relaxation stops, often at its first step in the second functional, once it is predicted to gain under 4 meV more in the first or 8 meV in the second, and that gain is counted. One that runs out of steps may have up to 50 meV left. The size correction (after Kumagai and Oba) uses a static permittivity of 8 to 55 by axis. Of three sites it is on the one that is lowest at a charge of +1, by 0.10 and 0.28 eV in PBEsol. Its other charges were started only there, and on another site its levels may differ.", "VASP then ran HSE06 on five of the defect's structures and on the perfect cell, with the atoms held. Those are the states that were stable in r²SCAN or might become so, and the hybrid hasn't tested any other charge. The valence-band top is the perfect cell's highest level, moved by r²SCAN's step from its k-point to the true top, and the gap of 8.9 eV is HSE06's by our DFT code.", "As the Fermi level rises through the gap, the defect's charge goes from +1 to −1, then −2, then −3. (+1/−1) lies 8.05 eV above the valence-band top and 0.90 eV below the conduction-band bottom. It takes more than one electron at once (negative U), and there the charge 0 lies 0.13 eV higher. (−1/−2) lies 8.50 eV above the valence-band top and 0.45 eV below the conduction-band bottom. (−2/−3) lies 8.73 eV above the valence-band top and 0.22 eV below the conduction-band bottom.", "Counting from the valence-band top, the study from r²SCAN's energies, in the same gap, has (+1/−1) at 8.03 eV; (−1/−2) at 8.38 eV; (−2/−3) at 8.70 eV.", "At a charge of +1, it has 8 F at 2.13 to 2.49 Å, where Ba had 9 F at 2.51 to 2.90 Å (of which 1 F is now 3.50 Å away), and 2 F atoms have moved 2.7 to 2.8 Å off their sites. At a charge of −1, it has 6 F at 2.13 to 2.99 Å, where Ba had 9 F at 2.51 to 2.90 Å (of which 3 F are now 2.96 to 3.73 Å away), and lies 0.6 Å off the site, and one F atom has moved 2.6 Å off its site. At a charge of −2, with one unpaired electron and 63% of the atoms' spin on one Y and one Ba, it has 5 F at 2.13 to 2.92 Å, where Ba had 9 F at 2.51 to 2.90 Å (of which 4 F are now 3.24 to 3.74 Å away), and lies 0.7 Å off the site, and one F atom has moved 2.4 Å off its site. At a charge of −3, it has 5 F at 2.14 to 2.75 Å, where Ba had 9 F at 2.51 to 2.90 Å (of which 4 F are now 3.29 to 3.87 Å away), and lies 0.7 Å off the site, and one F atom has moved 2.5 Å off its site.", "That near the conduction-band bottom, and at so high a charge, (−2/−3) may not lie in the gap at all, given the error of the correction for the cell's size.", "This Y has its usual valence at a charge of +1, so at −1, −2 and −3 the last electrons may be trapped on the host's atoms beside it. Only the nearest neighbours are listed, so longer bonds may be left out.", "The charge −2 is stable by only 0.12 eV, which is within this method's error, so it may not be stable at all. In the study in r²SCAN, the last electron at a charge of −2 and −3 is bound hardly more deeply, if at all, than one that traps itself in the perfect crystal, which gains 0.82 eV with its self-interaction avoided. So it may belong or pass to the host, and those charges may not be stable. HSE06 often makes so wide a gap too narrow, by a few tenths of an eV or, in the widest, by over 2 eV, so levels may lie further from one edge or both than is given, and one just inside the true gap may be missed."], "on_the_method": {"known_error": "Twenty donors' levels were 0.13 eV from measured ones on average, but the eight deeper than 0.1 eV were 0.3 off and the worst 1.2."}}, "run_times": {"this_property": ["Our DFT code, r²SCAN single point (52 atoms, 12 k-points): 26 s on 4 vCPUs (AMD EPYC).", "Our DFT code, HSE06 single point (52 atoms, 8 k-points): 2.5 min on 32 vCPUs (AMD EPYC).", "Our DFT code, r²SCAN single point with band energies (52 atoms, 30 k-points, bands at 4 k-points): 21 s on 16 vCPUs (AMD EPYC).", "Our DFT code, r²SCAN DFPT Γ-point phonons, permittivity and Born charges with their ground state (52 atoms, 12 k-points, further k-points of its own for the field's response): 3.6 min on 16 vCPUs (AMD EPYC).", "pydefect, finite-size charge corrections, 31 runs: 2 to 5 s each on 4 vCPUs, summing to 90 s.", "Its runs, timed or not, include those on the perfect crystal, and the semilocal search for the defect's structures."]}}